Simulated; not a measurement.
{"formula": "AmP3O9", "space_group": "C222_1", "property": "electric field gradients and quadrupole couplings", "method": {"name": "r²SCAN", "program": "dft", "known_error": "In our tests on 74 crystals, none a known magnet or with a U, 83 quadrupole couplings lay typically 10% from the measured ones, but small ones can be far off, and in four salts with nearly degenerate d orbitals Fe's Mössbauer splittings were mostly 1.6 to 3 times too large."}, "notes": ["The gradients are for atoms at rest. Vzz is the tensor's principal value of largest size. A coupling is the size of eQVzz/h, for the isotope's tabulated quadrupole moment Q (Stone, IAEA, INDC(NDS)-0833, 2021). A site's number counts its element's sites in the structure's order.", "Spin–orbit coupling is left out, which can move the gradients at and beside Am. In our tests it moved some heavy elements' by next to nothing, and Bi's in Bi₂Se₃ by over half.", "The gradients are those of the magnetic state, whose order, uneven filling of the orbitals or slight distortion can give a site a gradient or an asymmetry that the structure's symmetry forbids. Where it makes a site's atoms differ, the largest is given. An NQR line leaves out the hyperfine field of that order, which would split it.", "The remaining notes are on the crystal's structure and ground state.", "Nearly all the compounds of Am from which the hull is built are copies of like elements' compounds, so a missing competing phase is likelier than usual.", "A partly filled 5f shell has several states in r²SCAN, and a calculation can end in one that is up to 0.1 eV per atom above the lowest, with another gap and another ranking of the magnetic orders. In our tests against measurement, r²SCAN bound trivalent americium too weakly, by about 0.8 eV for each Am atom, and tetravalent by 0.4. So it can make americium divalent where it really isn't.", "The ground state's moments on americium are the spins alone, without the orbital moments that spin–orbit coupling brings. In trivalent americium, the usual kind, the orbital moment cancels the spin, so americium may really have no moment.", "r²SCAN puts the filled 5f levels of americium too high and the empty ones too low, so the real gap may be much wider than r²SCAN's, as it was by 1.5 to 2 eV in our tests of three dioxides.", "With spin–orbit coupling a gap in r²SCAN is usually too narrow, so it needn't be nearer the real one than the gap without.", "r²SCAN can choose the wrong magnetic order, or give one to a crystal that really has none."], "caution": "Some of these results are doubtful; see the notes after them.", "values": {"sites": {"Am": {"Vzz_1e21_V_per_m2": null}, "P1": {"Vzz_1e21_V_per_m2": -5.4, "asymmetry": 0.87}, "P2": {"Vzz_1e21_V_per_m2": -7.74, "asymmetry": 0.62}, "O1": {"Vzz_1e21_V_per_m2": 13.7, "asymmetry": 0.34, "Vzz_axis": "along c", "isotope": "17O", "quadrupole_coupling_size_MHz": 8.5, "highest_NQR_line_MHz": 2.5}, "O2": {"Vzz_1e21_V_per_m2": 9.16, "asymmetry": 0.24, "Vzz_axis": "towards a neighbouring P", "isotope": "17O", "quadrupole_coupling_size_MHz": 5.67, "highest_NQR_line_MHz": 1.68}, "O3": {"Vzz_1e21_V_per_m2": 14.2, "asymmetry": 0.3, "Vzz_axis": "at 20° to its shortest bond (to P)", "isotope": "17O", "quadrupole_coupling_size_MHz": 8.8, "highest_NQR_line_MHz": 2.59}, "O4": {"Vzz_1e21_V_per_m2": 8.83, "asymmetry": 0.16, "Vzz_axis": "towards a neighbouring P", "isotope": "17O", "quadrupole_coupling_size_MHz": 5.46, "highest_NQR_line_MHz": 1.63}, "O5": {"Vzz_1e21_V_per_m2": 8.87, "asymmetry": 0.32, "Vzz_axis": "towards a neighbouring P", "isotope": "17O", "quadrupole_coupling_size_MHz": 5.49, "highest_NQR_line_MHz": 1.62}}}, "structure": {"cell": {"a": 8.554, "b": 11.169, "c": 7.33}, "sites": [["Am", "4a", 0.1253, 0, 0], ["P", "4a", 0.7458, 0, 0], ["P", "8c", 0.0117, 0.3242, 0.5471], ["O", "4b", 0, 0.6247, 0.25], ["O", "8c", 0.0179, 0.1938, 0.959], ["O", "8c", 0.1345, 0.3909, 0.0451], ["O", "8c", 0.1578, 0.3712, 0.4648], ["O", "8c", 0.1577, 0.0211, 0.3318]], "relaxed_in": "r²SCAN", "starting_structure": "a guess, made by putting other elements into another crystal's structure, with its cell estimated from like compounds, by learned potentials and a fit to DFT's volumes"}, "ground_state": {"method": "r²SCAN", "program": "dft", "energy_above_hull_meV_per_atom": 0, "magnetic_order": "antiferromagnetic", "kind_of_order_is_decided_in_this_method": false}, "notes_on_the_results": {"notes": ["In 10²¹ V/m², Vzz comes out as −16.5 (asymmetry 0.46) at Am. That isn't given as a value, since the f shell may be partly filled, and this calculation can't be relied on for which of its orbitals are filled.", "By Löwdin's projections, O1's p orbital along the axis of Vzz holds 1.49 electrons, and the two across it 1.82 each on average; O2's p orbital along the axis of Vzz holds 1.54 electrons, and the two across it 1.76 each on average; O3's p orbital along the axis of Vzz holds 1.47 electrons, and the two across it 1.81 each on average. These counts move charge from anions to cations, so they compare only between sites with like neighbours, and to about 0.03 electron. In our tests such counts followed large changes of a gradient, but not always those of about 10%.", "Where the asymmetry is near 1, Vzz's sign and axis say little.", "The remaining notes are on the crystal's structure and ground state.", "The magnetic order is undecided, since the lowest states are too close to rank with confidence."]}, "run_times": {"this_property": ["r²SCAN single point with electric field gradients (26 atoms, 128 k-points, spin-polarised): 2.5 min on 16 vCPUs (Intel Xeon).", "r²SCAN single point (26 atoms, 128 k-points, spin-polarised): 48 s on 16 vCPUs (AMD EPYC).", "Together these used 54 vCPU-minutes."]}}